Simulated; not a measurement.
{"formula": "La12Cu6O25", "space_group": "C2", "property": "refractive index and optical absorption", "method": {"name": "r²SCAN by independent particles, moved to HSE06's gap, without excitons, local fields, phonons or spin–orbit coupling", "program": "dft", "known_error": "We have no test on magnets, and in our tests on 54 other crystals with direct gaps over 1.2 eV, it missed the refractive index measured below the gap by 3% on average."}, "notes": ["HSE06 can hold up moments and open a false gap in a compound of more than divalent copper that is really a metal.", "The onsets share the error of HSE06's gap. In our tests on nine magnetic oxides of copper, HSE06's gap was always wider than the measured one, by 1.4 eV on average.", "The remaining notes are on the crystal's structure and ground state.", "r²SCAN can choose the wrong magnetic order, or give one to a crystal that really has none."], "caution": "Some of these results are doubtful; see the notes after them.", "structure": {"cell": {"a": 12.121, "b": 12.961, "c": 7.688, "beta": 108.57}, "sites": [["La", "4c", 0.0033, 0, 0.2456], ["La", "4c", 0.0006, 0.7217, 0.749], ["La", "4c", 0.1605, 0.2214, 0.5827], ["La", "4c", 0.1615, 0.2249, 0.0783], ["La", "4c", 0.1629, 0.5051, 0.5845], ["La", "4c", 0.1654, 0.5087, 0.0892], ["Cu", "4c", 0.0004, 0.3679, 0.7494], ["Cu", "4c", 0.1684, 0.8625, 0.5836], ["Cu", "4c", 0.1686, 0.862, 0.0839], ["O", "2a", 0, 0.3689, 0], ["O", "2a", 0, 0.6205, 0], ["O", "2a", 0, 0.8539, 0], ["O", "2b", 0, 0.3518, 0.5], ["O", "2b", 0, 0.8658, 0.5], ["O", "4c", 0.0005, 0.1789, 0.7408], ["O", "4c", 0.0062, 0.5452, 0.3161], ["O", "4c", 0.1521, 0.0451, 0.0939], ["O", "4c", 0.1659, 0.8632, 0.8367], ["O", "4c", 0.1643, 0.3674, 0.3327], ["O", "4c", 0.1654, 0.3791, 0.8359], ["O", "4c", 0.1684, 0.8543, 0.3299], ["O", "4c", 0.1738, 0.6968, 0.5945], ["O", "4c", 0.1681, 0.0302, 0.572], ["O", "4c", 0.2264, 0.6793, 0.1119]], "relaxed_in": "r²SCAN", "starting_structure": "a calculated one from the Alexandria database"}, "values": {"refractive_index_at_long_wavelengths": 2.94, "electronic_permittivity": 8.67, "refractive_index_at_589_nm": 2.51, "refractive_index_at_589_nm_by_polarisation": {"at 44° from a": 2.61, "at 25° from c": 2.86, "along b": 2.33}, "birefringence_at_long_wavelengths": 1.029, "birefringence_at_589_nm": 0.531, "abbe_number": null, "onset_of_direct_absorption_at_1_per_μm_eV": 1.28, "onset_above_band_gap_eV": 0.0, "onset_of_direct_absorption_at_10_per_μm_eV": 1.31, "direct_absorption_at_589_nm_per_μm": 37, "efficiency_of_an_ideal_solar_cell_0.5_μm_thick_by_direct_absorption_percent": 32.9}, "ground_state": {"method": "r²SCAN", "program": "dft", "energy_above_hull_meV_per_atom": 40, "magnetic_order": "antiferromagnetic"}, "notes_on_the_results": {"notes": ["Every transition is moved up by 1.09 eV, which makes the least direct gap 1.28 eV, as in HSE06. That is also its band gap.", "The transition across r²SCAN's least direct gap is weak: its Kane energy 2|p|²/m is 0.30 eV, as a mean over polarisations. That is summed over the 2 transitions within about 0.03 eV of the lowest. The first transition at that point whose mean Kane energy is 1 eV or more lies 0.80 eV higher. But absorption is strong just above that gap, so the transition across the least direct gap doesn't describe the edge.", "The polarisations' onsets lie close together: their spread, from where one reaches 1 per μm to where all do, is 0.02 eV.", "Up to 8 eV, the mean ε₂, smoothed, has peaks of 13 at 1.4 eV and 6.3 at 2.1 eV.", "Light of 589 nm lies above the direct gap, so the index there is the real part of a complex one, which we haven't tested and which can change fast with the wavelength. The mean index doesn't rise from 656 nm to 486, where it is 2.87 and 2.50, so it has no Abbe number.", "Sunlight (AM1.5G) offers 36.2 mA/cm² above the band gap of 1.28 eV, of which a film 500 nm thick on a mirror, with no reflection at its front, absorbs 36.2. With only the radiative loss of a perfect absorber with that gap, a film's efficiency would be 32.9%. That is as uncertain as the absorption near the edge.", "The shift exceeds the gap that it corrects, so the strength of the absorption near the edge is uncertain. Where that absorption is strong, the index is uncertain too, even at long wavelengths. In a magnet one shift for all transitions is crude, and those within an ion's own shell, which colour many such crystals, are missing. r²SCAN misplaces the f levels of La, so the transitions from or to them are unreliable.", "The remaining notes are on the crystal's structure and ground state.", "Against the structure on which the magnetic orders were first compared, the lowest one's relaxation strains the crystal by up to 1.2% and shifts atoms by up to 0.14 Å.", "Without a U, the gap in r²SCAN of a compound with moments on an open d shell can be several times too narrow."]}, "run_times": {"this_property": ["HSE06 single point with band energies (86 atoms, 4 k-points, bands at 3 k-points, spin-polarised): 7.8 min on 32 vCPUs (AMD EPYC).", "r²SCAN single point with independent-particle optics, 2 runs (86 atoms, 80 k-points, spin-polarised): 26 min (1 k-point for the optics, 385 empty bands) and 4.2 h (535 empty bands) on 32 vCPUs (AMD EPYC).", "Together these used 154 vCPU-hours."]}}